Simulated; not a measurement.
{"formula": "Mg4RhAg3", "space_group": "P4/mmm", "property": "plasma frequency and Fermi velocity", "method": {"name": "r²SCAN", "program": "The DFT code and BoltzTraP2 26.3.1", "known_error": "In our tests on 28 metals, its plasma frequencies missed the measured ones by 13% in the median and were mostly too high, most of all in the magnets Fe and FeSn, at 1.7 and 2.6 times the measured."}, "notes": ["BoltzTraP2 interpolated the bands from 6468 irreducible k-points. The sums over the Fermi surface are at 300 K, without spin–orbit coupling. The plasma frequency is Drude's, unscreened. All electrons are taken to have one mean free path λ, which isn't calculated. Correlations that make electrons heavier are left out."], "values": {"plasma_frequency_eV": 6.25, "rms_fermi_velocity_1e5_m_per_s": 9.57, "resistivity_times_mean_free_path_1e-16_ohm_m2": 12.8, "lowest_plasma_frequency_eV": 5.47, "highest_plasma_frequency_eV": 6.6, "resistivity_times_mean_free_path_along_best_axis_1e-16_ohm_m2": 11.4, "resistivity_times_mean_free_path_along_worst_axis_1e-16_ohm_m2": 16.9}, "structure": {"cell": {"a": 3.218, "c": 13.234}, "sites": [["Mg", "2g", 0, 0, 0.1084], ["Mg", "2g", 0, 0, 0.3701], ["Rh", "1c", 0.5, 0.5, 0], ["Ag", "1d", 0.5, 0.5, 0.5], ["Ag", "2h", 0.5, 0.5, 0.2389]], "relaxed_in": "r²SCAN", "starting_structure": "a calculated one from the Alexandria database"}, "ground_state": {"method": "r²SCAN", "program": "dft", "energy_above_hull_meV_per_atom": 1, "magnetic_order": "none"}, "notes_on_the_results": {"notes": ["The plasma frequency is 6.60 eV in the ab plane and 5.47 along c, with a root mean square of 6.25. On their own k-mesh, these sums have 0.28 states per eV and atom at the Fermi level.", "The resistivity times λ is 11.4 × 10⁻¹⁶ Ω m² in the ab plane and 16.9 along c, with a harmonic mean of 12.8."]}, "run_times": {"this_property": ["r²SCAN single point with band energies, 2 runs (8 atoms, 288 k-points): 14 s (bands at 70 k-points) and 19 s (bands at 162 k-points) on 4 vCPUs (AMD EPYC).", "r²SCAN single point with band energies, 14 runs (8 atoms, 288 k-points): from 10 s (bands at 320 k-points) to 35 s (bands at 1,294 k-points) on 16 vCPUs (AMD EPYC), summing to 4.5 min.", "BoltzTraP2, band interpolation and Boltzmann transport, 5 runs (8 atoms, 9 bands): from 14 s (70 irreducible k-points) to 57 s (2,400 irreducible k-points) on 4 vCPUs (AMD EPYC), summing to 2.1 min.", "BoltzTraP2, band interpolation and Boltzmann transport (8 atoms, 9 bands, 6,468 irreducible k-points): 3.3 min on 32 vCPUs (Intel Xeon).", "Together these used 3.1 vCPU-hours."]}}